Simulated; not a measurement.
{"step": "Al(CH3CH(CH2)CH3)2F* → Al(CH3CH(CH2)CH3)F* + CH3CH(CH2)CH3*", "abbreviations": {"CH3CH(CH2)CH3": "isobutyl, C4H9"}, "face": "Al₃Ta(110)", "about": "Part of a network of reactions for the thermal atomic layer deposition of Al3Ta on itself. The slab was cut from the crystal at rev-vdW-DF2's lattice (a = 3.846, c = 8.550 Å), and is 8.1 Å thick, with its lowest 57% of atoms held and Al outermost. In rev-vdW-DF2 it had the lowest surface energy of 23 endings of 9 low-index faces that aren't polar, each in its smallest cell, at chemical potentials midway between those of the film's equilibria with its two neighbouring solids. In rev-vdW-DF2's tests of this slab with Cl, CO and an adatom, a finer k-mesh than the energies' moved an energy of adsorption by up to 0.01 eV (0.7%), a wider cell (where the site was the same) by 0.01 eV (0.6%), and more held layers by 0.04 eV (2.3%), where the percentages are of those energies' mean size.", "method": "Plane-wave PAW DFT in our DFT code. rev-vdW-DF2 made the structures and vibrations, from starts that learned potentials proposed, and r²SCAN+rVV10, optB88-vdW and RPBE are single points on those structures. optB88-vdW is close kin to rev-vdW-DF2, so their agreement shows little, and RPBE has no dispersion, so it binds large fragments too weakly. A star marks what is adsorbed. Each fragment is alone in its cell on a clean face, where a film that grows is crowded and rough. Energies are electronic, with no zero-point energy unless they say so. The slab is Al88Ta24, with its lowest 64 atoms held, in a cell of 1.86 nm² by 27.5 Å, with a dipole correction. Its k-mesh is 2×2 shifted for structures and 3×3 shifted for energies, which are extrapolated from a Gaussian smearing of 0.2 eV. Each energy had a search for lower electronic states. rev-vdW-DF2's also tested for a magnet, and the other methods have spin only where it found one. Wavenumbers are with the slab held still, so by the reduced mass the stretch of a bond to one of its atoms is too low, by up to about half where that atom is much the lighter. Reactants and products are each at their lowest found, and apart, from runs that aren't among those timed here. Free molecules and solids were relaxed in rev-vdW-DF2 too, in cells and meshes of their own, and each method has one cutoff for them and the slab. Atoms count as bonded within 1.22 times the sum of their covalent radii plus 0.1 Å, and hollows of different stacking aren't told apart.", "search": "The learned potential PET-MAD began 18 scans and 40 guesses with the bonds half made, and refined the lowest, which it also tried at 24 other places. Another learned potential climbed from 32 copies of the lowest tops. DFT tried 3 of the lowest paths, and a lower one may exist. Moves between sites and conformers are taken to be faster than the step. One calculator jumped between all these structures, which is the likely cause of any warning on its trajectory's energy.", "known_errors": ["Against 15 barriers of small molecules on Ru, Rh, Ir and NiAl, derived from measurements (three are those of functionals that match molecular beams, one of them RPBE), the mean absolute error was 0.41 eV (46% of the mean size) in rev-vdW-DF2, 0.50 (55%) in r²SCAN+rVV10, 0.35 (39%) in optB88-vdW and 0.16 (18%) in RPBE. On average rev-vdW-DF2 put the 7 from the gas 0.56 eV (77%) too low, the 5 splittings on the surface 0.29 eV (31%) too low and the 3 recombinations 0.28 eV (22%) too high. In rev-vdW-DF2, 29 differences between them of over 0.2 eV (0.87 on average) were 58% off, and 86% had the right sign. So rev-vdW-DF2 missed our pass mark (0.2 eV and 25%, with differences under 50% off and 85% right in sign). RPBE met it. Trends between faces are barely tested. No measured case had a halogen, a precursor or a large ligand, or was on Mo or a silicide.", "In all 26 whole reactions that were checked against tabulated enthalpies (of metal halides, carbonyls and RuO₄), all four methods put the way from the gaseous precursor to the film too far uphill, by a mean 1.6 to 1.9 eV a molecule (47% to 57% of the mean size). Their spread doesn't show this error, and how it's shared among the steps is unknown.", "A random 162 steps were searched again on PET-MAD alone, about three times as hard and from another seed. In rev-vdW-DF2 its top was over 0.1 eV lower (about 14% of a typical barrier) in 24, and that much higher in 11. Only 10 of the lower ones were converged saddles that lead to the products, and those were at most 0.5 eV lower.", "As a test of the program alone, VASP made r²SCAN+rVV10 single points on the same structures for 1099 steps of smaller fragments without spin. Its barriers differed from our DFT code's by a mean 0.004 eV (0.6% of their mean size), and by at most 0.03."], "outcome": "The top is a saddle that was converged on DFT's forces, with a negative curvature along its mode. DFT relaxations from its two sides gave the structures before and after it. Those could stop at 0.05 eV/Å, so either may be a shelf and no true minimum.", "top_above_the_reactants_eV": {"rev-vdW-DF2": 0.56, "r²SCAN+rVV10": 0.62, "optB88-vdW": 0.58, "RPBE": 0.42, "range": "0.20 eV, 37% of their mean size (0.06 eV without RPBE)"}, "top_above_the_free_molecule_eV": {"rev-vdW-DF2": -1.36, "r²SCAN+rVV10": -1.54, "optB88-vdW": -1.39, "RPBE": -0.08, "range": "1.46 eV, 134% of their mean size (0.18 eV without RPBE)", "signs": "agree"}, "reaction_energy_eV": {"rev-vdW-DF2": 0.24, "r²SCAN+rVV10": 0.37, "optB88-vdW": 0.24, "RPBE": -0.02, "range": "0.39 eV, 179% of their mean size (0.13 eV without RPBE)", "signs": "too near zero to tell"}, "rates": {"about": "By transition-state theory, at kT/h over the highest in free energy of the top and the two sides, with no tunnelling, diffusion or count of equivalent paths. Where two fragments meet, a constant is per site, and is to be multiplied by both coverages. The adsorbate's atoms vibrate harmonically on a rigid slab, with imaginary modes and those under 50 cm⁻¹ raised to that, which understates the entropy of what is loosely bound.", "°C": [200, 300, 400], "forward": {"rev-vdW-DF2_zero_point_change_to_the_top_eV": -0.04, "rev-vdW-DF2_prefactor_over_the_top_at_300_°C_per_s": "2.9e+13", "log10_rate_constant_per_s": {"rev-vdW-DF2": [7.8, 8.9, 9.6], "r²SCAN+rVV10": [7.2, 8.4, 9.2], "optB88-vdW": [7.7, 8.7, 9.5], "RPBE": [9.4, 10.1, 10.7], "range": [2.2, 1.7, 1.5], "range_without_RPBE": [0.6, 0.5, 0.4]}}, "backward": {"rev-vdW-DF2_zero_point_change_to_the_top_eV": -0.03, "rev-vdW-DF2_prefactor_over_the_top_at_300_°C_per_s": "3.4e+12", "log10_rate_constant_per_s": {"rev-vdW-DF2": [9.4, 10.0, 10.4], "r²SCAN+rVV10": [10.2, 10.6, 10.9], "optB88-vdW": [9.2, 9.8, 10.3], "RPBE": [8.2, 8.9, 9.5], "range": [2.0, 1.7, 1.4], "range_without_RPBE": [1.0, 0.8, 0.6]}}, "from_the_gas": {"about": "Of an ideal gas that is trapped at every collision, and then either leaves or takes this step, on 15 sites a nm².", "collisions_per_site_and_s_at_10_Pa": [6400.0, 5800.0, 5300.0], "log10_chance_per_collision": {"rev-vdW-DF2": [0.0, 0.0, 0.0], "r²SCAN+rVV10": [0.0, 0.0, 0.0], "optB88-vdW": [0.0, 0.0, 0.0], "RPBE": [-5.1, -5.1, -5.1], "range": [5.1, 5.1, 5.1], "range_without_RPBE": [0.0, 0.0, 0.0]}}}, "in_rev-vdW-DF2": {"apart": {"Al(CH3CH(CH2)CH3)2F*": "Al to 2 Al and 1 Ta; C to 1 Al; F to 1 Al", "Al(CH3CH(CH2)CH3)F*": "Al to 3 Al and 1 Ta; F to 1 Al", "CH3CH(CH2)CH3*": "C to 1 Al"}, "along_the_path": {"before": {"eV_against_the_top_on_the_structures_mesh": -0.52, "parting_Al1–C2_Å": 2.43, "bonded": "Al to 2 Al and 1 Ta; C to 1 Al; F to 1 Al"}, "top": {"eV_against_the_top_on_the_structures_mesh": 0.0, "parting_Al1–C2_Å": 3.59, "bonded": "Al to 4 Al and 1 Ta; C to 2 Al; F to 1 Al"}, "after": {"eV_against_the_top_on_the_structures_mesh": -0.37, "parting_Al1–C2_Å": 4.46, "bonded": "Al to 4 Al and 1 Ta; C to 1 Al; F to 1 Al"}}, "at_the_top": {"bonds_to_the_slab_Å": {"Al1–Ta(s)": [2.66], "Al1–Al(s)": [2.77, 2.94, 3.05, 3.16], "C2–Al(s)": [2.26, 2.27], "F28–Al(s)": [1.9]}, "own_bonds_Å": {"C2–C5": 1.54, "C5–C7": 1.53, "C5–C11": 1.53, "Al1–C15": 1.98, "C15–C18": 1.54, "C18–C20": 1.53, "C18–C24": 1.53, "Al1–F28": 1.87}, "bader_charge_e": -1.16, "bader_charges_e": {"Al1": 1.39, "C2": -0.82, "C5": 0.07, "C7": 0.02, "C11": 0.01, "C15": -0.68, "C18": 0.08, "C20": 0.03, "C24": 0.02, "F28": -0.97}, "work_function_eV": {"clean": 4.01, "with_it": 3.84}, "d_band_centre_of_the_bonded_atoms_when_clean_eV": 0.47, "largest_move_of_a_slab_atom_Å": 0.14, "wavenumbers_cm-1": "138i 9 21 46 60 66 68 75 110 118 143 155 193 200 217 237 239 252 266 296 304 356 375 377 402 419 445 496 636 659 795 797 894 896 927 930 937 939 961 988 1020 1039 1120 1140 1151 1155 1158 1179 1295 1296 1299 1310 1344 1346 1353 1364 1367 1384 1424 1426 1434 1436 1446 1447 1450 1450 2794 2828 2841 2875 2890 2903 2904 2924 2924 2937 2963 2965 2988 2989 2992 2994 2996 3002", "structure_Å": "Al1 0.00 0.00 1.44; C2 -1.23 3.34 1.92; H3 -1.15 2.28 2.24; H4 -2.29 3.53 2.20; C5 -0.30 4.25 2.76; H6 0.56 4.57 2.12; C7 0.28 3.51 3.97; H8 0.85 2.62 3.66; H9 -0.53 3.18 4.65; H10 0.96 4.16 4.54; C11 -1.02 5.53 3.18; H12 -1.88 5.29 3.84; H13 -0.35 6.21 3.73; H14 -1.41 6.08 2.31; C15 -0.84 -0.41 3.19; H16 -1.90 -0.07 3.16; H17 -0.36 0.18 3.99; C18 -0.79 -1.91 3.54; H19 -1.21 -2.49 2.69; C20 -1.64 -2.23 4.77; H21 -2.69 -1.94 4.61; H22 -1.62 -3.31 5.00; H23 -1.27 -1.69 5.65; C24 0.66 -2.38 3.74; H25 1.28 -2.21 2.84; H26 1.13 -1.83 4.57; H27 0.70 -3.45 3.97; F28 1.72 0.57 1.89; Ta(s) -0.26 0.11 -1.20; Al(s) -0.52 -2.49 -0.03; Al(s) -0.10 2.71 0.05; Al(s) -2.69 -0.75 -0.03; Al(s) 2.22 0.96 0.10; Al(s) -2.14 4.28 0.08"}}, "notes": ["Whatever has over nine atoms other than H is in a wider cell than the rest. Each energy is taken against its own cell's clean slab.", "No barrier was sought between the gas and its adsorbed state."], "run_times": ["a search for a fragment's poses with the learned potential PET-MAD (140 atoms): 1,979 s on 16 vCPUs (Intel Xeon).", "a search for a step's saddles with the learned potential PET-MAD (140 atoms): 2,912 s on 16 vCPUs (Intel Xeon).", "rev-vdW-DF2 search for a saddle and its ends in our DFT code, with the learned potential PET-MAD choosing the steps (140 atoms): 1,457 s on 16 vCPUs (AMD EPYC).", "rev-vdW-DF2 relaxation of a slab in our DFT code (112 atoms): 74 s on 16 vCPUs (AMD EPYC).", "rev-vdW-DF2 single point on a slab in our DFT code, with a search for lower electronic states, 3 runs (112 to 140 atoms): 42 to 679 s each on 16 vCPUs (AMD EPYC, Intel Xeon).", "r²SCAN+rVV10 single point on a slab in our DFT code, with a search for lower electronic states, 2 runs (112 to 140 atoms): 257 to 782 s each on 16 vCPUs (AMD EPYC, Intel Xeon).", "optB88-vdW single point on a slab in our DFT code, with a search for lower electronic states, 2 runs (112 to 140 atoms): 103 to 344 s each on 16 vCPUs (AMD EPYC, Intel Xeon).", "RPBE single point on a slab in our DFT code, with a search for lower electronic states, 2 runs (112 to 140 atoms): 89 to 162 s each on 16 vCPUs (Intel Xeon).", "searches for saddles and their ends with a learned potential, and not DFT (140 atoms): 33 s on one shared H100.", "rev-vdW-DF2 force constants of an adsorbate by finite differences in our DFT code, 5 runs (140 atoms): 959 to 2,785 s each on 16 vCPUs (AMD EPYC, Intel Xeon)."]}